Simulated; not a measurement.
{"formula": "BaInNpBr6", "space_group": "P-31c", "property": "magnetic ground state among collinear orders", "method": {"name": "r²SCAN+U (U = 1 eV on Np)", "program": "dft", "known_error": "Our tests don't give its error for the magnetic order of a compound of Np or Pu, and it can choose the wrong order, or give one to a crystal that really has none."}, "notes": ["The moments are spins alone, and a site's is that within a sphere whose radius is about 0.4 of its atom's shortest bond.", "The values with spin–orbit coupling rest on a further run, with no atom moved and the spins started along c. All the others leave it out. A small change in an actinide's spin doesn't show that the coupling matters little.", "The moments on neptunium are the spins alone, without the orbital moment, which opposes the spin and is usually as large or larger. The real moments on neptunium, and their order, may be quite different, or they may vanish."], "caution": "Some of these results are doubtful; see the notes after them.", "structure": {"cell": {"a": 8.086, "c": 13.142}, "sites": [["Ba", "2c", "1/3", "2/3", 0.25], ["In", "2b", 0, 0, 0], ["Np", "2d", "2/3", "1/3", 0.25], ["Br", "12i", 0.0292, 0.3695, 0.6274]], "relaxed_in": "r²SCAN+U (U = 1 eV on Np)", "starting_structure": "a calculated one from the Alexandria database"}, "values": {"magnetic_order": "ferromagnetic", "kind_of_order_is_decided_in_this_method": false, "net_moment_μB_per_formula_unit": 4.0, "magnetisation_T": 0.13, "site_moments_μB": {"Np": 3.77}, "with_spin_orbit": {"sizes_of_spin_moments_μB": {"Np": 3.65}, "net_spin_moment_μB_per_formula_unit": 3.88}, "without_it_on_the_same_k_points": {"sizes_of_spin_moments_μB": {"Np": 3.77}, "net_spin_moment_μB_per_formula_unit": 4.0}}, "ground_state": {"method": "r²SCAN+U", "program": "dft", "energy_above_hull_meV_per_atom": 71}, "notes_on_the_results": {"notes": ["The magnetic order is undecided, since the lowest states are too close to rank with confidence. One of them has opposed spins and no net moment, and the values are for another. The spins lie 8.1 Å or more apart and hardly couple, so they would be paramagnetic at all but the lowest temperatures.", "This is the lowest state found from five collinear starts. The gap depends on the order: in r²SCAN+U and on the same k-points, another state, with opposed spins and no net moment, has a gap that is 0.08 eV wider.", "The electrons with a U may settle in several states, and this is the lowest that a search found in this cell."]}}